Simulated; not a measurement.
{"formula": "MgPtO3", "space_group": "R3c", "property": "lattice thermal conductivity", "of": {"temperature_K": 300}, "method": {"name": "the phonons' Boltzmann equation with three-phonon, four-phonon and isotope scattering, and wave-like tunnelling between branches, on forces from r²SCAN", "program": "The DFT code, phono3py 4.13 and FourPhonon 1.3, with our own scripts for the force constants", "known_error": "In our test of r²SCAN near 300 K on 44 crystals that are bonded in three dimensions, it lay typically 13% above single crystals' measured values and 50% above polycrystals', and one in ten was off by a factor of 2."}, "notes": ["The conductivity is a mean over directions, for the perfect lattice as it is at 0 K, whether or not that survives to this temperature.", "The force constants were fitted to the forces in 142 randomly displaced supercells, with Born charges found by perturbation theory with r²SCAN.", "The strongest bonds set the cubic forces' share, which says little of a loosely held atom.", "The carriers' medians are weighted by the heat that each mode carries, and that of the free path needn't be the product of the other two. These medians follow whichever modes still carry the heat, so more scattering can raise them.", "Branches are counted from the lowest at each wavevector.", "The phonons' mesh has 1,089 wavevectors, and a listed mode's share of the heat is that of all its equivalent wavevectors together. The modes nearest Γ also stand for the longer waves that the mesh misses, so their shares, and those of the lowest frequencies, depend on the mesh.", "Tunnelling between branches is in the conductivity, and is left out of the shares of the heat and of the medians.", "The grains' walls are taken to scatter every phonon. The values by axis within one grain include tunnelling.", "The crystal is taken as perfectly ordered, and any mixing of its elements on one kind of site, as in a solid solution, would usually lower the conductivity, and greatly if their masses differ widely.", "Wavevectors q are in the reciprocal axes of the conventional cell.", "The values leave out spin–orbit coupling.", "The remaining notes are on the crystal's structure and ground state.", "In our tests on compounds of Rh, Ir, Pd, Pt or Au with oxygen or a halogen, the gap in r²SCAN was typically 30 to 50% narrower than HSE06's, which may itself be too wide."], "structure": {"cell": {"a": 5.149, "c": 13.722}, "sites": [["Mg", "6a", 0, 0, 0], ["Pt", "6a", 0, 0, 0.2027], ["O", "18b", 0.0348, 0.3631, 0.273]], "relaxed_in": "r²SCAN", "starting_structure": "a calculated one from the Open Quantum Materials Database"}, "values": {"conductivity_W_per_m_K": 40, "conductivity_by_axis_W_per_m_K": {"a": 37, "b": 37, "c": 46}, "isotopically_pure_conductivity_W_per_m_K": 41, "conductivity_in_100_nm_grains_W_per_m_K": 17, "conductivity_by_axis_within_one_100_nm_grain_W_per_m_K": {"a": 16, "b": 16, "c": 19}, "frequency_below_which_heat_is_carried_in_100_nm_grains_cm-1": {"50%": 113, "90%": 265}, "percent_of_heat_by_the_lowest_three_branches_in_100_nm_grains": 76, "lattice_thermal_diffusivity_mm2_per_s": 14, "isochoric_heat_capacity_MJ_per_m3_K": 2.85, "heat_carriers": {"median_free_path_nm": 130, "median_speed_km_per_s": 3.3, "median_lifetime_ps": 39, "percent_of_heat_capacity_that_carries_half_the_heat": 1.4}, "frequency_below_which_heat_is_carried_cm-1": {"50%": 79, "90%": 159}, "percent_of_heat_by_frequency_cm-1": {"0 to 25": 3, "25 to 50": 27, "50 to 75": 19, "75 to 100": 16, "100 to 125": 15, "125 to 150": 9, "150 to 175": 5, "175 to 200": 2, "200 to 225": 0, "225 to 250": 0, "over 250": 5}, "percent_of_heat_by_branch": {"1": 37, "2": 21, "3": 31, "4": 3, "5": 2, "6": 2, "7 to 30": 5}, "modes_that_carry_the_most_heat": [{"branch": 3, "at": "q = (1/11, 0, 0)", "equivalent_wavevectors": 6, "frequency_cm-1": 42, "speed_km_per_s": 6.2, "lifetime_ps": 170, "percent_of_heat": 5.7}, {"branch": 3, "at": "q = (0, 0, 1/3)", "equivalent_wavevectors": 2, "frequency_cm-1": 46, "speed_km_per_s": 5.5, "lifetime_ps": 400, "percent_of_heat": 5.0}, {"branch": 1, "at": "q = (1/11, 0, 0)", "equivalent_wavevectors": 6, "frequency_cm-1": 23, "speed_km_per_s": 3.5, "lifetime_ps": 260, "percent_of_heat": 2.7}, {"branch": 1, "at": "q = (1/11, 0, 1/3)", "equivalent_wavevectors": 6, "frequency_cm-1": 30, "speed_km_per_s": 2.9, "lifetime_ps": 360, "percent_of_heat": 2.6}, {"branch": 1, "at": "q = (0, 1/11, 1/3)", "equivalent_wavevectors": 6, "frequency_cm-1": 31, "speed_km_per_s": 3.2, "lifetime_ps": 270, "percent_of_heat": 2.5}, {"branch": 3, "at": "q = (1/11, 1/11, 0)", "equivalent_wavevectors": 6, "frequency_cm-1": 71, "speed_km_per_s": 5.7, "lifetime_ps": 84, "percent_of_heat": 1.9}, {"branch": 3, "at": "q = (1/11, 0, 1/3)", "equivalent_wavevectors": 6, "frequency_cm-1": 65, "speed_km_per_s": 5.8, "lifetime_ps": 60, "percent_of_heat": 1.8}, {"branch": 1, "at": "q = (1/11, 1/11, 1/3)", "equivalent_wavevectors": 12, "frequency_cm-1": 43, "speed_km_per_s": 3.3, "lifetime_ps": 110, "percent_of_heat": 1.8}], "heat_capacity_weighted_anharmonic_linewidth_percent_of_frequency": 0.58, "cubic_forces_at_classical_thermal_displacements_percent_of_harmonic": 13, "four_phonon_percent_of_heat_carrying_phonons_scattering": 3, "tunnelling_percent_of_conductivity": 1}, "ground_state": {"method": "r²SCAN", "program": "dft", "energy_above_hull_meV_per_atom": 21, "magnetic_order": "none"}, "notes_on_the_results": {"notes": ["The conductivity would be 3% higher without four-phonon scattering, and 1% lower in the relaxation-time approximation.", "Our own correction for the longest sound waves, which phono3py's mesh samples poorly, gives 12% of the conductivity.", "By the fitted force constants, the lowest optical mode at Γ is 195 cm⁻¹, moving the atoms mostly along c, with 83% of its kinetic energy on Pt and 14% on Mg; and the lowest mode of the waves that double the cell, at q = (0, 1/2, 1), is 109 cm⁻¹, with 79% of its kinetic energy on Pt and 14% on O. A mode can be low because its atoms are heavy, so these shares needn't show which atom is held most loosely.", "A separate calculation of its harmonic spectrum, by frozen waves, found no imaginary mode at its own wavevectors."]}, "run_times": {"this_property": ["Drawing of randomly displaced supercells: 2 s on 4 vCPUs (AMD EPYC).", "r²SCAN single point, 76 runs: from 7 s (40 atoms, 18 k-points) to 18 s (50 atoms, 3×3×3 k-mesh) on 16 vCPUs (AMD EPYC), summing to 13 min.", "r²SCAN single point, 70 runs: from 15 s (30 atoms, 18 k-points) to 29 s (40 atoms, 16 k-points) on 4 vCPUs (AMD EPYC), summing to 24 min.", "r²SCAN DFPT permittivity and Born charges with their ground state (10 atoms, 162 k-points, further k-points of its own for the field's response): 15 s on 16 vCPUs (AMD EPYC).", "phono3py and FourPhonon, phonon Boltzmann transport with three-phonon scattering and randomly sampled four-phonon processes, after a fit of force constants to given forces (10 atoms, 1,089 three-phonon q-points): 8.8 min on 16 vCPUs (Intel Xeon).", "Together these used 7.6 vCPU-hours."]}}